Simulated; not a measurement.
{"series": "Knocking Cu, kicked with one shared ligand, off bare Cu(110), along the normal, after a modification (1 in the cell, or 1.4 per nm²)", "what_changes": "the modifier, and with it the site", "about": "These values are gathered from the members' own records, and the series may have further members that aren't given here. A pair of members is compared in the methods that have both. The methods disagree on it if two put it in opposite orders, each by more than any stated margin, and it's otherwise too close to tell if one is within that margin. Signs are counted likewise. A percentage is null where the mean size is within the margin. Agreement between methods doesn't show that they're right.", "quantities": [{"quantity": "the least kick that takes it off, in eV", "methods_and_checks": ["Molecular dynamics in r²SCAN in VASP, on few k-points, with each threshold found to within 3%. Where surfaces are compared, each has one site, chosen for its few bonds to the host, and beside a foreign atom if any is. It needn't be the easiest site. A group's atoms all get the same velocity, and the threshold for a recoil of just one of them could be quite different. A sample was searched again in other functionals. Three thresholds in r²SCAN were checked against electron-beam damage. A threshold's largest part is the energy to free an atom, which was checked by 24 elements' cohesive energies, without zero-point or spin–orbit terms. In r²SCAN those are a mean of 0.36 eV (6%) off, and the differences between elements 0.51 eV (25%), of which 94% have the right sign. The three thresholds meet the marks that were set beforehand, but those differences miss theirs, of 20%, so a comparison between elemental solids is rough."], "members": [{"member": "added Cl: CuCl from atom 57, with 8 bonds to Cu", "r²SCAN": 4.34}, {"member": "added H: CuH from atom 56, with 9 bonds to Cu", "r²SCAN": 4.66}]}, {"quantity": "the frozen removal energy, in eV", "methods_and_checks": ["In VASP, on few k-points. The energy to take the kicked atoms far away with every atom frozen, theirs and the slab's, as single points on the r²SCAN structure. The slab and the free atoms are each neutral, and each the lowest that a few starting spins led to. The other methods start from r²SCAN's electronic states, and only rVV10 has long-range dispersion. Nothing relaxes, so it's more than a desorption energy. It can't be measured."], "members": [{"member": "added Cl: CuCl from atom 57, with 8 bonds to Cu", "r²SCAN": 4.36, "r²SCAN+rVV10": 4.71, "PBEsol": 4.48, "RPBE": 2.99}, {"member": "added H: CuH from atom 56, with 9 bonds to Cu", "r²SCAN": 4.29, "r²SCAN+rVV10": 4.57, "PBEsol": 4.44, "RPBE": 2.98}], "agreement": {"margin": 0.1, "all methods": {"on_each_member's_sign": {"agree": 2, "disagree": 0}, "on_each_pair's_order": {"agree": 0, "disagree": 0, "too_close_to_tell": 1}}, "r²SCAN+rVV10 against r²SCAN": {"on_each_member's_sign": {"agree": 2, "disagree": 0}, "on_each_pair's_order": {"agree": 0, "disagree": 0, "too_close_to_tell": 1}, "mean_difference": 0.315, "mean_absolute_difference_as_percent_of_the_mean_size": 7.3, "mean_absolute_difference_in_changes_between_members_as_percent_of_their_mean_size": null}, "PBEsol against r²SCAN": {"on_each_member's_sign": {"agree": 2, "disagree": 0}, "on_each_pair's_order": {"agree": 0, "disagree": 0, "too_close_to_tell": 1}, "mean_difference": 0.135, "mean_absolute_difference_as_percent_of_the_mean_size": 3.1, "mean_absolute_difference_in_changes_between_members_as_percent_of_their_mean_size": null}, "RPBE against r²SCAN": {"on_each_member's_sign": {"agree": 2, "disagree": 0}, "on_each_pair's_order": {"agree": 0, "disagree": 0, "too_close_to_tell": 1}, "mean_difference": -1.34, "mean_absolute_difference_as_percent_of_the_mean_size": 31.0, "mean_absolute_difference_in_changes_between_members_as_percent_of_their_mean_size": null}}}]}